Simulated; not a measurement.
{"formula": "Ba2YCu3O7", "space_group": "Pmmm", "property": "relaxed structure and ground state", "method": {"name": "PBEsol", "program": "dft", "in_general": "The crystal is relaxed with density functional theory in a plane-wave PAW code, using PBEsol, a GGA functional, with spin. DFT starts from a learned potential's guess (PET-MAD or PET-OMat) where that lies near the starting structure, and from the starting structure too where the guess goes far. A few collinear magnetic orders are tried wherever a moment survives, and the relaxation keeps the starting symmetry unless such an order lowers it. All this is at 0 K, for perfectly ordered crystals, without zero-point energy, spin–orbit coupling, a Hubbard U or long-range dispersion forces."}, "values": {"volume_Å3_per_atom": 12.92, "density_g_per_cm3": 6.58, "formation_energy_eV_per_atom": -1.906, "band_gap_eV": 0.0, "magnetic_order": "none"}, "structure": {"cell": {"a": 3.786, "b": 3.859, "c": 11.5}, "sites": [["Ba", "2q", 0, 0, 0.319], ["Y", "1a", 0, 0, 0], ["Cu", "1h", 0.5, 0.5, 0.5], ["Cu", "2t", 0.5, 0.5, 0.1489], ["O", "1d", 0.5, 0, 0.5], ["O", "2r", 0, 0.5, 0.1222], ["O", "2s", 0.5, 0, 0.1232], ["O", "2t", 0.5, 0.5, 0.3385]], "relaxed_in": "PBEsol", "starting_structure": "a measured one from the Crystallography Open Database", "before_relaxation": {"space_group": "Pmmm", "cell": {"a": 3.814, "b": 3.881, "c": 11.639}, "sites": [["Ba", "2q", 0, 0, 0.3173], ["Y", "1a", 0, 0, 0], ["Cu", "1h", 0.5, 0.5, 0.5], ["Cu", "2t", 0.5, 0.5, 0.1455], ["O", "1d", 0.5, 0, 0.5], ["O", "2r", 0, 0.5, 0.1225], ["O", "2s", 0.5, 0, 0.123], ["O", "2t", 0.5, 0.5, 0.3412]]}}, "measured": ["Measured at an unlisted temperature: a = 3.814 Å, b = 3.881 Å and c = 11.639 Å (Capponi et al., Europhysics Letters (EPL), 1987; COD 1001455). The relaxed volume is 2.5% smaller. In the measured cell, the relaxed fractional coordinates put every atom within 0.04 Å of its measured place."], "notes_on_the_results": {"notes": ["Relaxed Ba₂YCu₃O₇: space group Pmmm, 13 atoms in the primitive cell, 12.92 Å³ per atom, 6.58 g/cm³", "Neighbours: Ba has 10 O at 2.71 to 2.97 Å. Y has 8 O (4 at 2.36 and 4 at 2.39 Å) [YO₈ cube]. Cu1 has 4 O (2 at 1.86 and 2 at 1.93 Å) [CuO₄ square]. Cu2 has 5 O (2 at 1.92, 2 at 1.95 and 1 at 2.18 Å) [CuO₅ square pyramid]. O1 has 2 Cu at 1.93 Å (180° apart) and 4 Ba at 2.81 Å. O2 and O3 have 2 Cu at 1.92 to 1.95 Å (162 to 163° apart), 2 Y at 2.36 to 2.39 Å and 2 Ba at 2.94 to 2.97 Å. O4 has 2 Cu at 1.86 and 2.18 Å (180° apart) and 4 Ba at 2.71 Å. The shortest Y–Cu distance is 3.20 Å, Ba–Cu 3.34 Å, Cu–Cu 3.42 Å, Ba–Y 3.67 Å, Ba–Ba 3.79 Å and Y–Y 3.79 Å.", "Formation energy: −1.906 eV per atom, from bcc Ba (space group Im-3m), hcp Y (space group P6_3/mmc), fcc Cu (space group Fm-3m) and O₂ molecules.", "Magnetism: no moments. No lower state came from starting with parallel or opposed spins.", "Band gap (PBEsol): none, so it is a metal. The density of states at the Fermi level, averaged over about 0.1 eV, is 0.28 per eV per atom."]}, "run_times": {"this_calculation": ["PBEsol single point, 19 runs: from 6 s (13 atoms, 120 k-points, light settings) to 41 s (26 atoms, 64 k-points, spin-polarised, light settings) on 4 vCPUs, summing to 6.7 min.", "PBEsol relaxation (13 atoms, 240 k-points, 7 steps): 10 s on 16 vCPUs (AMD EPYC).", "PBEsol single point with band energies (13 atoms, 270 k-points, bands at 219 k-points): 9 s on 16 vCPUs (AMD EPYC).", "Together these used 32 vCPU-minutes."]}}